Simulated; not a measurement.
{"formula": "CaAlSiO4(OH)", "space_group": "P2_12_12_1", "property": "Bader charges", "method": {"name": "r²SCAN, with Bader's analysis of the density", "program": "our DFT code", "known_error": "In our tests on over 100 crystals, our DFT code's and VASP's mean charges of an element differed by 0.01 e in the median, and by about 0.3 e at most, in perchlorates, where our DFT code's match a calculation with all the electrons."}, "notes": ["Sites are numbered by element in the order of the structure's list, and are given only where an element's atoms differ by 0.05 e or more.", "A Bader charge is not an oxidation state: in a salt it's usually smaller, and in an alloy it also counts how the atoms share the space.", "Our own script averages the atoms' charges, and gives any maximum of the density on a bond between two like atoms of a non-metal or metalloid to those atoms.", "The remaining notes are on the crystal's structure and ground state.", "The gap in r²SCAN is typically 20 to 30% too narrow, by our tests."], "structure": {"cell": {"a": 5.68, "b": 7.048, "c": 8.529}, "sites": [["Ca", "4a", 0.0297, 0.1376, 0.3361], ["Al", "4a", 0.243, 0.2612, 0.9951], ["H", "4a", 0.0189, 0.9777, 0.0081], ["Si", "4a", 0.0124, 0.6192, 0.8099], ["O", "4a", 0.0046, 0.1039, 0.0652], ["O", "4a", 0.0101, 0.9286, 0.5715], ["O", "4a", 0.0726, 0.7878, 0.9316], ["O", "4a", 0.2322, 0.1475, 0.79], ["O", "4a", 0.2417, 0.6122, 0.6924]], "relaxed_in": "r²SCAN", "starting_structure": "a measured one from the Crystallography Open Database"}, "values": {"mean_charges_e": {"Ca": 1.62, "Al": 2.6, "H": 0.66, "Si": 3.3, "O": -1.64}, "charges_of_unlike_sites_e": {"O1": -1.55, "O2": -1.7, "O3": -1.6, "O4": -1.66, "O5": -1.66}, "mean_basin_volumes_Å3": {"Ca": 11.1, "Al": 3.2, "H": 1.1, "Si": 2.8, "O": 13.4}}, "ground_state": {"method": "r²SCAN", "program": "our DFT code", "energy_above_hull_meV_per_atom": 0, "magnetic_order": "none"}, "run_times": {"this_property": ["Our DFT code, r²SCAN single point with Bader charges (36 atoms, 120 k-points): 18 s on 16 vCPUs (AMD EPYC)."]}}